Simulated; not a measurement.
{"formula": "C30H48O", "space_group": "P1", "property": "electric field gradients and quadrupole couplings", "method": {"name": "r²SCAN+rVV10", "program": "dft", "known_error": "In our tests on 74 crystals, 83 quadrupole couplings of various elements lay typically 10% from the measured ones, and within 25% four times in five, though small ones can be far off."}, "notes": ["The gradients are for atoms at rest. Vzz is the tensor's principal value of largest size. A coupling is the size of eQVzz/h, for the isotope's tabulated quadrupole moment Q (Stone, IAEA, INDC(NDS)-0833, 2021). A site's number counts its element's sites in the structure's order.", "Our tests had no ²H. Where water or a CH₃, NH₃ or NH₄ group turns, a measured coupling is an average, and can be far smaller.", "The remaining notes are on the crystal's structure and ground state.", "In a crystal of molecules, the gap in r²SCAN+rVV10 was typically 35 to 45% narrower than by G₀W₀ in our tests."], "caution": "Some of these results are doubtful; see the notes after them.", "structure": {"cell": {"a": 6.049, "b": 7.126, "c": 14.975, "alpha": 90.55, "beta": 97.9, "gamma": 113.68}, "sites": [["C", "1a", 0, 0, 0], ["C", "1a", 0.0027, 0.0128, 0.896], ["C", "1a", -0.0022, 0.2123, 0.8566], ["C", "1a", 0.0128, 0.2214, 0.4688], ["C", "1a", 0.035, 0.8051, 0.0276], ["C", "1a", 0.0457, 0.2116, 0.7587], ["C", "1a", 0.092, 0.8009, 0.1304], ["C", "1a", 0.1392, 0.2275, 0.2087], ["C", "1a", 0.1427, 0.9348, 0.6941], ["C", "1a", 0.1799, 0.383, 0.7223], ["C", "1a", 0.2071, 0.3878, 0.0149], ["C", "1a", 0.2022, 0.3983, 0.913], ["C", "1a", 0.2081, 0.3813, 0.6248], ["C", "1a", 0.2273, 0.1906, 0.0452], ["C", "1a", 0.3101, 0.1947, 0.149], ["C", "1a", 0.3191, 0.987, 0.1663], ["C", "1a", 0.3758, 0.8503, 0.4456], ["C", "1a", 0.5656, 0.3649, 0.1765], ["C", "1a", 0.6382, 0.8776, 0.4411], ["C", "1a", 0.629, 0.7038, 0.3778], ["C", "1a", 0.737, 0.8461, 0.7423], ["C", "1a", 0.7568, 0.9843, 0.0266], ["C", "1a", 0.7529, 0.2332, 0.8568], ["C", "1a", 0.7684, 0.8633, 0.5349], ["C", "1a", 0.7821, 0.089, 0.4046], ["C", "1a", 0.8163, 0.8163, 0.8408], ["C", "1a", 0.8083, 0.3791, 0.5606], ["C", "1a", 0.823, 0.0426, 0.6036], ["C", "1a", 0.9387, 0.0104, 0.6995], ["C", "1a", 0.9635, 0.2536, 0.5644], ["H", "1a", 0.0447, 0.3979, 0.0349], ["H", "1a", 0.0713, 0.785, 0.6566], ["H", "1a", 0.1005, 0.3716, 0.4418], ["H", "1a", 0.1225, 0.6644, 0.1484], ["H", "1a", 0.1456, 0.1518, 0.4725], ["H", "1a", 0.1353, 0.3781, 0.1992], ["H", "1a", 0.1851, 0.0226, 0.8881], ["H", "1a", 0.186, 0.7968, 0.9971], ["H", "1a", 0.1856, 0.5399, 0.8925], ["H", "1a", 0.2222, 0.9177, 0.7618], ["H", "1a", 0.2106, 0.2276, 0.2799], ["H", "1a", 0.2643, 0.5295, 0.7616], ["H", "1a", 0.2907, 0.0418, 0.662], ["H", "1a", 0.2786, 0.5383, 0.6032], ["H", "1a", 0.3435, 0.3212, 0.6134], ["H", "1a", 0.3626, 0.5227, 0.0484], ["H", "1a", 0.269, 0.7, 0.4686], ["H", "1a", 0.2856, 0.8623, 0.3787], ["H", "1a", 0.3798, 0.182, 0.0152], ["H", "1a", 0.3782, 0.4085, 0.8973], ["H", "1a", 0.3698, 0.9672, 0.4918], ["H", "1a", 0.5596, 0.5158, 0.1744], ["H", "1a", 0.5332, 0.5535, 0.4034], ["H", "1a", 0.5352, 0.7071, 0.3105], ["H", "1a", 0.6405, 0.3496, 0.2452], ["H", "1a", 0.5805, 0.8875, 0.737], ["H", "1a", 0.6053, 0.9038, 0.9723], ["H", "1a", 0.5941, 0.0888, 0.8383], ["H", "1a", 0.6917, 0.358, 0.1321], ["H", "1a", 0.6523, 0.7475, 0.8727], ["H", "1a", 0.6265, 0.296, 0.5218], ["H", "1a", 0.6468, 0.0412, 0.6145], ["H", "1a", 0.6643, 0.1722, 0.3922], ["H", "1a", 0.6728, 0.6991, 0.7028], ["H", "1a", 0.6585, 0.7177, 0.561], ["H", "1a", 0.7406, 0.2901, 0.923], ["H", "1a", 0.7541, 0.133, 0.0415], ["H", "1a", 0.7145, 0.8989, 0.0863], ["H", "1a", 0.7382, 0.3426, 0.8082], ["H", "1a", 0.7852, 0.4162, 0.6288], ["H", "1a", 0.8279, 0.0654, 0.3388], ["H", "1a", 0.8136, 0.7194, 0.3713], ["H", "1a", 0.8952, 0.7023, 0.8428], ["H", "1a", 0.8715, 0.6675, 0.0013], ["H", "1a", 0.8955, 0.5227, 0.529], ["H", "1a", 0.9398, 0.8538, 0.5253], ["H", "1a", 0.9394, 0.7998, 0.1623], ["H", "1a", 0.9518, 0.1129, 0.1954], ["O", "1a", 0.5022, 0.9708, 0.2032]], "relaxed_in": "r²SCAN+rVV10", "starting_structure": "a measured one from the Crystallography Open Database"}, "values": {"sites": {"C1": {"Vzz_1e21_V_per_m2": 0.1, "asymmetry": 0.72}, "C2": {"Vzz_1e21_V_per_m2": -0.43, "asymmetry": 0.62}, "C3": {"Vzz_1e21_V_per_m2": -0.29, "asymmetry": 0.78}, "C4": {"Vzz_1e21_V_per_m2": 0.27, "asymmetry": 0.88}, "C5": {"Vzz_1e21_V_per_m2": 0.73, "asymmetry": 0.47}, "C6": {"Vzz_1e21_V_per_m2": 2.36, "asymmetry": 0.81}, "C7": {"Vzz_1e21_V_per_m2": -0.67, "asymmetry": 0.39}, "C8": {"Vzz_1e21_V_per_m2": 0.97, "asymmetry": 0.53}, "C9": {"Vzz_1e21_V_per_m2": 0.56, "asymmetry": 0.36}, "C10": {"Vzz_1e21_V_per_m2": 2.06, "asymmetry": 0.69}, "C11": {"Vzz_1e21_V_per_m2": -0.34, "asymmetry": 0.75}, "C12": {"Vzz_1e21_V_per_m2": -0.39, "asymmetry": 0.54}, "C13": {"Vzz_1e21_V_per_m2": -0.31, "asymmetry": 0.33}, "C14": {"Vzz_1e21_V_per_m2": 0.55, "asymmetry": 0.42}, "C15": {"Vzz_1e21_V_per_m2": -0.32, "asymmetry": 0.93}, "C16": {"Vzz_1e21_V_per_m2": 5.5, "asymmetry": 0.16}, "C17": {"Vzz_1e21_V_per_m2": 0.23, "asymmetry": 0.26}, "C18": {"Vzz_1e21_V_per_m2": 0.65, "asymmetry": 0.54}, "C19": {"Vzz_1e21_V_per_m2": 0.119, "asymmetry": 0.5}, "C20": {"Vzz_1e21_V_per_m2": 0.42, "asymmetry": 0.99}, "C21": {"Vzz_1e21_V_per_m2": -0.53, "asymmetry": 0.52}, "C22": {"Vzz_1e21_V_per_m2": 0.59, "asymmetry": 0.49}, "C23": {"Vzz_1e21_V_per_m2": 0.73, "asymmetry": 0.22}, "C24": {"Vzz_1e21_V_per_m2": -0.28, "asymmetry": 0.62}, "C25": {"Vzz_1e21_V_per_m2": -0.67, "asymmetry": 0.64}, "C26": {"Vzz_1e21_V_per_m2": -0.41, "asymmetry": 0.97}, "C27": {"Vzz_1e21_V_per_m2": 0.31, "asymmetry": 0.32}, "C28": {"Vzz_1e21_V_per_m2": -0.57, "asymmetry": 0.75}, "C29": {"Vzz_1e21_V_per_m2": -0.32, "asymmetry": 0.83}, "C30": {"Vzz_1e21_V_per_m2": -0.25, "asymmetry": 0.4}, "H1": {"Vzz_1e21_V_per_m2": 2.77, "asymmetry": 0.01, "isotope": "2H", "quadrupole_coupling_size_MHz": 0.191, "highest_NQR_line_MHz": 0.144}, "H2": {"Vzz_1e21_V_per_m2": 2.79, "asymmetry": 0.02, "isotope": "2H", "quadrupole_coupling_size_MHz": 0.193, "highest_NQR_line_MHz": 0.146}, "H3": {"Vzz_1e21_V_per_m2": 2.74, "asymmetry": 0.02, "isotope": "2H", "quadrupole_coupling_size_MHz": 0.19, "highest_NQR_line_MHz": 0.143}, "H4": {"Vzz_1e21_V_per_m2": 2.8, "asymmetry": 0.02, "isotope": "2H", "quadrupole_coupling_size_MHz": 0.193, "highest_NQR_line_MHz": 0.146}, "H5": {"Vzz_1e21_V_per_m2": 2.73, "asymmetry": 0.02, "isotope": "2H", "quadrupole_coupling_size_MHz": 0.189, "highest_NQR_line_MHz": 0.142}, "H6": {"Vzz_1e21_V_per_m2": 2.83, "asymmetry": 0.03, "isotope": "2H", "quadrupole_coupling_size_MHz": 0.196, "highest_NQR_line_MHz": 0.148}, "H7": {"Vzz_1e21_V_per_m2": 2.61, "asymmetry": 0.01, "isotope": "2H", "quadrupole_coupling_size_MHz": 0.18, "highest_NQR_line_MHz": 0.136}, "H8": {"Vzz_1e21_V_per_m2": 2.7, "asymmetry": 0.02, "isotope": "2H", "quadrupole_coupling_size_MHz": 0.187, "highest_NQR_line_MHz": 0.141}, "H9": {"Vzz_1e21_V_per_m2": 2.74, "asymmetry": 0.02, "isotope": "2H", "quadrupole_coupling_size_MHz": 0.189, "highest_NQR_line_MHz": 0.143}, "H10": {"Vzz_1e21_V_per_m2": 2.85, "asymmetry": 0.04, "isotope": "2H", "quadrupole_coupling_size_MHz": 0.197, "highest_NQR_line_MHz": 0.149}, "H11": {"Vzz_1e21_V_per_m2": 2.77, "asymmetry": 0.03, "isotope": "2H", "quadrupole_coupling_size_MHz": 0.191, "highest_NQR_line_MHz": 0.145}, "H12": {"Vzz_1e21_V_per_m2": 2.93, "asymmetry": 0.08, "isotope": "2H", "quadrupole_coupling_size_MHz": 0.202, "highest_NQR_line_MHz": 0.156}, "H13": {"Vzz_1e21_V_per_m2": 2.84, "asymmetry": 0.03, "isotope": "2H", "quadrupole_coupling_size_MHz": 0.196, "highest_NQR_line_MHz": 0.149}, "H14": {"Vzz_1e21_V_per_m2": 2.73, "asymmetry": 0.02, "isotope": "2H", "quadrupole_coupling_size_MHz": 0.189, "highest_NQR_line_MHz": 0.143}, "H15": {"Vzz_1e21_V_per_m2": 2.73, "asymmetry": 0.01, "isotope": "2H", "quadrupole_coupling_size_MHz": 0.189, "highest_NQR_line_MHz": 0.142}, "H16": {"Vzz_1e21_V_per_m2": 2.76, "asymmetry": 0.02, "isotope": "2H", "quadrupole_coupling_size_MHz": 0.19, "highest_NQR_line_MHz": 0.144}, "H17": {"Vzz_1e21_V_per_m2": 2.81, "asymmetry": 0.02, "isotope": "2H", "quadrupole_coupling_size_MHz": 0.194, "highest_NQR_line_MHz": 0.147}, "H18": {"Vzz_1e21_V_per_m2": 2.79, "asymmetry": 0.02, "isotope": "2H", "quadrupole_coupling_size_MHz": 0.193, "highest_NQR_line_MHz": 0.145}, "H19": {"Vzz_1e21_V_per_m2": 2.57, "asymmetry": 0.02, "isotope": "2H", "quadrupole_coupling_size_MHz": 0.177, "highest_NQR_line_MHz": 0.134}, "H20": {"Vzz_1e21_V_per_m2": 2.69, "asymmetry": 0.01, "isotope": "2H", "quadrupole_coupling_size_MHz": 0.186, "highest_NQR_line_MHz": 0.14}, "H21": {"Vzz_1e21_V_per_m2": 2.83, "asymmetry": 0.02, "isotope": "2H", "quadrupole_coupling_size_MHz": 0.195, "highest_NQR_line_MHz": 0.148}, "H22": {"Vzz_1e21_V_per_m2": 2.81, "asymmetry": 0.03, "isotope": "2H", "quadrupole_coupling_size_MHz": 0.195, "highest_NQR_line_MHz": 0.147}, "H23": {"Vzz_1e21_V_per_m2": 2.78, "asymmetry": 0.03, "isotope": "2H", "quadrupole_coupling_size_MHz": 0.192, "highest_NQR_line_MHz": 0.145}, "H24": {"Vzz_1e21_V_per_m2": 2.76, "asymmetry": 0.02, "isotope": "2H", "quadrupole_coupling_size_MHz": 0.191, "highest_NQR_line_MHz": 0.144}, "H25": {"Vzz_1e21_V_per_m2": 2.81, "asymmetry": 0.04, "isotope": "2H", "quadrupole_coupling_size_MHz": 0.194, "highest_NQR_line_MHz": 0.148}, "H26": {"Vzz_1e21_V_per_m2": 2.75, "asymmetry": 0.03, "isotope": "2H", "quadrupole_coupling_size_MHz": 0.19, "highest_NQR_line_MHz": 0.144}, "H27": {"Vzz_1e21_V_per_m2": 2.82, "asymmetry": 0.03, "isotope": "2H", "quadrupole_coupling_size_MHz": 0.195, "highest_NQR_line_MHz": 0.148}, "H28": {"Vzz_1e21_V_per_m2": 2.87, "asymmetry": 0.03, "isotope": "2H", "quadrupole_coupling_size_MHz": 0.199, "highest_NQR_line_MHz": 0.15}, "H29": {"Vzz_1e21_V_per_m2": 2.83, "asymmetry": 0.04, "isotope": "2H", "quadrupole_coupling_size_MHz": 0.195, "highest_NQR_line_MHz": 0.148}, "H30": {"Vzz_1e21_V_per_m2": 2.76, "asymmetry": 0.03, "isotope": "2H", "quadrupole_coupling_size_MHz": 0.191, "highest_NQR_line_MHz": 0.144}, "H31": {"Vzz_1e21_V_per_m2": 2.82, "asymmetry": 0.02, "isotope": "2H", "quadrupole_coupling_size_MHz": 0.195, "highest_NQR_line_MHz": 0.147}, "H32": {"Vzz_1e21_V_per_m2": 2.67, "asymmetry": 0.03, "isotope": "2H", "quadrupole_coupling_size_MHz": 0.184, "highest_NQR_line_MHz": 0.14}, "H33": {"Vzz_1e21_V_per_m2": 2.75, "asymmetry": 0.03, "isotope": "2H", "quadrupole_coupling_size_MHz": 0.19, "highest_NQR_line_MHz": 0.144}, "H34": {"Vzz_1e21_V_per_m2": 2.76, "asymmetry": 0.02, "isotope": "2H", "quadrupole_coupling_size_MHz": 0.191, "highest_NQR_line_MHz": 0.144}, "H35": {"Vzz_1e21_V_per_m2": 2.75, "asymmetry": 0.02, "isotope": "2H", "quadrupole_coupling_size_MHz": 0.19, "highest_NQR_line_MHz": 0.144}, "H36": {"Vzz_1e21_V_per_m2": 2.83, "asymmetry": 0.03, "isotope": "2H", "quadrupole_coupling_size_MHz": 0.196, "highest_NQR_line_MHz": 0.148}, "H37": {"Vzz_1e21_V_per_m2": 2.89, "asymmetry": 0.03, "isotope": "2H", "quadrupole_coupling_size_MHz": 0.199, "highest_NQR_line_MHz": 0.151}, "H38": {"Vzz_1e21_V_per_m2": 2.81, "asymmetry": 0.03, "isotope": "2H", "quadrupole_coupling_size_MHz": 0.194, "highest_NQR_line_MHz": 0.147}, "H39": {"Vzz_1e21_V_per_m2": 2.79, "asymmetry": 0.02, "isotope": "2H", "quadrupole_coupling_size_MHz": 0.193, "highest_NQR_line_MHz": 0.146}, "H40": {"Vzz_1e21_V_per_m2": 2.78, "asymmetry": 0.01, "isotope": "2H", "quadrupole_coupling_size_MHz": 0.192, "highest_NQR_line_MHz": 0.144}, "H41": {"Vzz_1e21_V_per_m2": 2.79, "asymmetry": 0.04, "isotope": "2H", "quadrupole_coupling_size_MHz": 0.193, "highest_NQR_line_MHz": 0.146}, "H42": {"Vzz_1e21_V_per_m2": 2.78, "asymmetry": 0.03, "isotope": "2H", "quadrupole_coupling_size_MHz": 0.192, "highest_NQR_line_MHz": 0.145}, "H43": {"Vzz_1e21_V_per_m2": 2.76, "asymmetry": 0.03, "isotope": "2H", "quadrupole_coupling_size_MHz": 0.191, "highest_NQR_line_MHz": 0.144}, "H44": {"Vzz_1e21_V_per_m2": 2.73, "asymmetry": 0.02, "isotope": "2H", "quadrupole_coupling_size_MHz": 0.188, "highest_NQR_line_MHz": 0.142}, "H45": {"Vzz_1e21_V_per_m2": 2.79, "asymmetry": 0.03, "isotope": "2H", "quadrupole_coupling_size_MHz": 0.193, "highest_NQR_line_MHz": 0.146}, "H46": {"Vzz_1e21_V_per_m2": 2.73, "asymmetry": 0.02, "isotope": "2H", "quadrupole_coupling_size_MHz": 0.188, "highest_NQR_line_MHz": 0.142}, "H47": {"Vzz_1e21_V_per_m2": 2.74, "asymmetry": 0.0, "isotope": "2H", "quadrupole_coupling_size_MHz": 0.189, "highest_NQR_line_MHz": 0.142}, "H48": {"Vzz_1e21_V_per_m2": 2.79, "asymmetry": 0.02, "isotope": "2H", "quadrupole_coupling_size_MHz": 0.193, "highest_NQR_line_MHz": 0.146}, "O": {"Vzz_1e21_V_per_m2": -18.6, "asymmetry": 0.37, "Vzz_axis": "at 89° to its shortest bond (to C)", "isotope": "17O", "quadrupole_coupling_size_MHz": 11.5, "highest_NQR_line_MHz": 3.36}}}, "ground_state": {"method": "r²SCAN+rVV10", "program": "dft", "energy_above_hull_meV_per_atom": 82, "magnetic_order": "none"}, "notes_on_the_results": {"notes": ["By Löwdin's projections, O's p orbital along the axis of Vzz holds 1.86 electrons, and the two across it 1.43 each on average. These counts move charge from anions to cations, so they compare only between sites with like neighbours, and to about 0.03 electron. In our tests such counts followed large changes of a gradient, but not always those of about 10%.", "Where the asymmetry is near 1, Vzz's sign and axis say little.", "The remaining notes are on the crystal's structure and ground state.", "Its volume ends 7% smaller than in the measured structure from which it began. The calculation leaves out thermal and zero-point expansion."]}, "run_times": {"this_property": ["r²SCAN+rVV10 single point with electric field gradients (79 atoms, 72 k-points): 43 s on 16 vCPUs (AMD EPYC).", "r²SCAN+rVV10 single point (79 atoms, 72 k-points): 70 s on 16 vCPUs (AMD EPYC).", "Together these used 30 vCPU-minutes."]}}